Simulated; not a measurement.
{"material": "amorphous SiO₂/largely crystalline HfO₂ with an oxide layer of 75% Te and 25% La", "family": "dipole layers between amorphous silica and largely crystalline hafnia", "design": {"dopant": "Te", "codopant": "La", "share": 25}, "added_cations_1e14_per_cm2": {"La": 1.81, "Te": 5.44}, "method": "Learned potentials made this structure. NEP89 quenched the two films, and PET-MAD relaxed them, and then, with every mass set to 25 u, melted the middle of the stack at 5000 K, held it at 3200 K for 4.5 ps, cooled it to 1400 K in 9 ps and then to 100 K, and relaxed it. r²SCAN at 500 eV (PAW, Γ point, dipole correction) then relaxed it for up to 12 steps, towards 0.12 eV/Å. Atoms tagged 0 stayed where the potentials put them, and those tagged 2 moved as one body. The undoped stacks' and crystalline oxides' values were calculated beforehand in the DFT code, with the same PAW files. A threshold shift is the vacuum step of a blank, which is the same stack with a layer of HfO₂, less this stack's.", "check_against_measurements": "This method missed its check: for six elements, differences between mean shifts were 0.32 V off, where 0.25 was allowed and predicting no change gives 0.44. That supports a large change's direction, and not its size. The other quantities are unchecked. No measured shift was compared for Te.", "limits": "There is no silicon channel, gate metal or fixed charge, and the layer was put at the interface by hand. The potentials have no explicit long-range electrostatics. PET-MAD's energies favour large dipoles more than r²SCAN's do, so it probably exaggerates differences between layers. The slab's free faces can set its gap. The melt's height is fixed by an assumed volume for each oxide, which the added thickness mostly repeats.", "note": "This is one small glass. Its step scatters from glass to glass by 0.6 to 1.2 V, depending on the layer, so only the mean of many is a prediction. A state's shares are as the DFT code divides it among the atoms, and another division would give other shares.", "zero_of_the_shifts": "The blank only adds HfO₂ to HfO₂, which should shift nothing, yet its vacuum step lies 0.26 ± 0.05 V from that of the stack with no layer, for an unknown cause. So the zero of these shifts is unsure by about that much, and those from the blank were mostly more negative than the measured ones.", "threshold_shift_of_all_cells_V": {"mean": -0.716, "standard_error": 0.081, "cells": 128, "mean_from_the_stack_with_no_layer": -0.451}, "r2SCAN": {"vacuum_step_hafnia_less_silica_eV": -0.537, "slab_gap_eV": 3.398, "highest_filled_state_shares": {"O": 0.81, "Si": 0.02, "Hf": 0.01, "La": 0.01, "Te": 0.15}, "lowest_empty_state_shares": {"O": 0.46, "Si": 0.02, "Hf": 0.04, "La": 0.01, "Te": 0.47}, "threshold_shift_V": -0.851, "largest_force_left_eV_per_angstrom": 0.102, "dopants": {"La": {"effective_coordination_number": 4.64, "oxygen_bond_angstrom": 2.376, "share_of_its_oxygens_on_Si": 0.67, "share_of_its_oxygens_on_Hf": 0.11}, "Te": {"effective_coordination_number": 3.38, "oxygen_bond_angstrom": 1.933, "share_of_its_oxygens_on_Si": 0.3, "share_of_its_oxygens_on_Hf": 0.5}}, "Si_O_Si_bridges": 43, "oxygens_on_one_Si": 10, "O_O_bonds": 0}, "structure_from_the_learned_potentials": {"cell_angstrom": [10.5, 10.5, 30.0], "elements": "O O O Si O O Si Si O O O O O O Si O O Si Si O O O Si O O Si Si Si Si O O O Si Si O O O O O O O O O Si O Si O O O O O O Si Si Si O Si O Si O Si O O Si O Si Si O O O O O O O Hf O O O Hf O O O Hf O O O O Hf Hf Hf O Hf Hf Hf O Hf Hf O Hf O Hf Hf O O O Hf Hf O O O O O Hf O O O Hf O O O Hf Hf O Hf O Hf Hf O O O O O O O O O Hf O O O O O O O O La O La O O O O O O Te Te O O O Te O Te Te O O O Te", "tags": "00101011101100111000011000001111010101111000110011001100011111110000110021212221121112122211212111211121221221111212221222212111111222112222121211111111111111111111111", "positions_angstrom": [[1.993, 1.491, 8.948], [4.124, 2.274, 7.551], [4.149, 7.69, 12.296], [9.264, 4.665, 6.026], [8.524, 8.741, 10.073], [5.684, 2.677, 5.519], [4.91, 10.13, 9.624], [3.82, 6.084, 12.13], [0.102, 10.435, 11.425], [8.797, 4.752, 7.581], [0.705, 8.2, 10.186], [0.947, 5.672, 9.556], [2.145, 7.383, 8.011], [10.11, 0.345, 8.703], [6.064, 5.241, 10.348], [1.835, 8.875, 12.373], [3.791, 3.21, 9.793], [0.971, 0.713, 7.94], [4.201, 2.12, 5.945], [4.209, 0.537, 5.583], [8.827, 8.846, 6.036], [4.198, 2.373, 12.245], [8.709, 10.185, 9.278], [0.707, 1.694, 6.657], [6.186, 9.282, 6.016], [2.077, 8.446, 6.778], [9.853, 7.606, 6.346], [4.667, 9.713, 6.404], [4.912, 2.584, 10.822], [7.02, 8.689, 12.378], [8.054, 3.945, 12.67], [6.597, 4.85, 8.861], [0.854, 7.152, 8.975], [9.168, 3.747, 11.519], [7.365, 2.613, 7.65], [2.209, 5.917, 11.867], [4.688, 10.034, 7.992], [5.954, 8.952, 10.033], [4.228, 1.129, 15.348], [3.586, 9.771, 10.58], [3.783, 10.23, 13.154], [10.065, 7.369, 7.972], [2.804, 2.816, 5.372], [7.881, 3.848, 8.568], [5.34, 1.135, 10.116], [9.24, 0.795, 11.751], [1.689, 9.894, 7.383], [1.978, 3.761, 7.649], [1.556, 3.485, 10.908], [7.018, 6.545, 10.771], [3.549, 8.567, 6.103], [7.71, 10.076, 8.039], [3.68, 10.252, 14.832], [1.168, 5.013, 11.018], [2.926, 2.761, 8.518], [8.186, 3.61, 5.353], [1.425, 3.113, 6.264], [8.269, 0.728, 10.461], [0.401, 8.803, 11.65], [8.625, 0.252, 13.132], [7.15, 8.174, 10.81], [9.847, 2.284, 11.904], [6.078, 3.709, 10.993], [3.409, 9.083, 12.075], [9.304, 6.249, 5.61], [7.235, 2.443, 6.028], [7.643, 9.903, 6.429], [7.726, 0.898, 5.737], [8.653, 3.586, 9.976], [9.691, 8.534, 20.966], [0.268, 4.088, 5.693], [0.856, 7.983, 5.795], [8.331, 4.862, 24.594], [6.979, 8.477, 20.486], [1.787, 3.109, 24.218], [9.262, 3.062, 18.816], [8.329, 1.362, 24.59], [0.316, 10.11, 22.833], [9.702, 8.359, 23.119], [4.259, 1.421, 20.995], [9.357, 6.724, 18.568], [0.314, 3.111, 22.831], [0.13, 8.212, 19.194], [7.012, 5.533, 18.042], [4.25, 8.372, 20.996], [3.038, 10.117, 22.635], [9.344, 4.668, 20.933], [1.788, 10.11, 24.22], [1.788, 6.608, 24.214], [7.038, 6.609, 24.222], [1.01, 7.879, 17.298], [10.306, 4.932, 19.169], [4.454, 8.362, 23.117], [8.283, 9.995, 20.463], [3.082, 8.362, 24.586], [3.101, 10.158, 20.562], [5.552, 8.489, 19.219], [4.446, 10.195, 19.055], [7.035, 3.109, 24.219], [6.258, 1.53, 17.247], [8.15, 3.008, 20.555], [5.267, 4.822, 18.548], [0.639, 1.361, 24.646], [5.896, 7.848, 17.292], [3.082, 4.859, 24.585], [9.702, 1.36, 23.119], [0.189, 1.599, 19.063], [5.891, 8.364, 24.647], [5.564, 3.109, 22.829], [0.924, 1.566, 17.142], [9.562, 1.424, 20.919], [6.73, 6.797, 15.173], [2.962, 2.998, 20.44], [3.04, 6.611, 22.631], [3.81, 4.844, 20.838], [5.566, 6.612, 22.832], [4.449, 1.359, 23.119], [0.641, 4.863, 24.644], [8.453, 8.877, 16.82], [8.29, 10.11, 22.636], [7.037, 10.11, 24.219], [9.7, 4.86, 23.119], [8.332, 8.36, 24.592], [2.972, 6.738, 20.522], [0.641, 8.357, 24.645], [7.952, 6.972, 17.015], [5.63, 1.491, 19.132], [1.21, 3.473, 19.622], [7.011, 10.082, 18.589], [7.003, 10.195, 15.056], [7.056, 1.194, 20.562], [8.288, 6.61, 22.636], [0.316, 6.609, 22.825], [5.89, 4.86, 24.643], [1.836, 1.111, 20.119], [6.698, 2.968, 14.787], [4.453, 4.86, 23.115], [5.888, 1.359, 24.645], [3.035, 3.106, 22.632], [3.081, 1.362, 24.594], [9.462, 6.49, 15.701], [8.286, 3.114, 22.635], [9.867, 10.172, 18.961], [5.568, 10.111, 22.826], [6.42, 3.453, 19.639], [2.029, 1.644, 11.958], [4.436, 8.897, 15.297], [4.448, 3.266, 14.775], [2.074, 10.128, 15.228], [9.769, 8.215, 12.594], [4.288, 5.31, 13.437], [10.184, 4.984, 11.719], [4.568, 5.745, 10.699], [0.699, 5.0, 17.262], [7.706, 0.236, 16.811], [8.263, 3.913, 14.63], [1.14, 6.292, 19.891], [1.742, 2.198, 14.272], [4.706, 4.923, 16.651], [0.686, 1.041, 15.343], [9.513, 2.583, 14.955], [4.943, 7.042, 15.762], [0.814, 6.455, 16.101], [4.107, 2.957, 18.797], [4.415, 6.658, 19.082], [1.976, 8.637, 19.927], [8.2, 8.995, 13.857]]}, "structure_after_r2SCAN": {"cell_angstrom": [10.5, 10.5, 30.0], "elements": "O O O Si O O Si Si O O O O O O Si O O Si Si O O O Si O O Si Si Si Si O O O Si Si O O O O O O O O O Si O Si O O O O O O Si Si Si O Si O Si O Si O O Si O Si Si O O O O O O O Hf O O O Hf O O O Hf O O O O Hf Hf Hf O Hf Hf Hf O Hf Hf O Hf O Hf Hf O O O Hf Hf O O O O O Hf O O O Hf O O O Hf Hf O Hf O Hf Hf O O O O O O O O O Hf O O O O O O O O La O La O O O O O O Te Te O O O Te O Te Te O O O Te", "tags": "00101011101100111000011000001111010101111000110011001100011111110000110021212221121112122211212111211121221221111212221222212111111222112222121211111111111111111111111", "positions_angstrom": [[1.993, 1.491, 8.948], [4.124, 2.274, 7.551], [4.152, 7.634, 12.251], [9.264, 4.665, 6.026], [8.56, 8.7, 10.022], [5.684, 2.677, 5.519], [4.978, 10.12, 9.604], [3.823, 6.037, 12.016], [0.096, 10.432, 11.394], [8.797, 4.752, 7.581], [0.788, 8.237, 10.149], [0.878, 5.666, 9.519], [2.145, 7.383, 8.011], [10.11, 0.345, 8.703], [6.059, 5.219, 10.293], [1.903, 8.987, 12.326], [3.812, 3.157, 9.795], [0.971, 0.713, 7.94], [4.201, 2.12, 5.945], [4.209, 0.537, 5.583], [8.827, 8.846, 6.036], [4.229, 2.239, 12.172], [8.716, 10.167, 9.272], [0.707, 1.694, 6.657], [6.186, 9.282, 6.016], [2.077, 8.446, 6.778], [9.853, 7.606, 6.346], [4.667, 9.713, 6.404], [4.973, 2.536, 10.783], [7.03, 8.622, 12.279], [8.057, 4.072, 12.653], [6.569, 4.814, 8.808], [0.854, 7.152, 8.975], [9.158, 3.759, 11.53], [7.365, 2.613, 7.65], [2.211, 5.901, 11.768], [4.688, 10.034, 7.992], [5.986, 8.899, 9.945], [4.174, 1.026, 15.468], [3.682, 9.812, 10.608], [3.969, 10.118, 13.219], [10.065, 7.369, 7.972], [2.804, 2.816, 5.372], [7.881, 3.848, 8.568], [5.444, 1.125, 10.044], [9.222, 0.772, 11.744], [1.689, 9.894, 7.383], [1.978, 3.761, 7.649], [1.532, 3.466, 10.752], [7.041, 6.496, 10.698], [3.549, 8.567, 6.103], [7.71, 10.076, 8.039], [3.687, 10.151, 14.874], [1.152, 4.985, 10.957], [2.926, 2.761, 8.518], [8.186, 3.61, 5.353], [1.425, 3.113, 6.264], [8.255, 0.691, 10.451], [0.469, 8.817, 11.617], [8.628, 0.156, 13.092], [7.177, 8.12, 10.724], [9.796, 2.273, 11.889], [6.08, 3.706, 10.972], [3.498, 9.079, 12.088], [9.304, 6.249, 5.61], [7.235, 2.443, 6.028], [7.643, 9.903, 6.429], [7.726, 0.898, 5.737], [8.647, 3.609, 9.976], [9.85, 8.45, 20.509], [0.268, 4.088, 5.693], [0.856, 7.983, 5.795], [8.487, 4.792, 24.147], [7.117, 8.403, 20.05], [1.943, 3.039, 23.771], [9.415, 2.992, 18.406], [8.485, 1.292, 24.143], [0.471, 10.04, 22.386], [9.858, 8.289, 22.672], [4.426, 1.351, 20.549], [9.528, 6.608, 18.162], [0.469, 3.041, 22.384], [0.29, 8.131, 18.732], [7.209, 5.351, 17.645], [4.402, 8.314, 20.551], [3.194, 10.047, 22.188], [9.517, 4.593, 20.497], [1.944, 10.04, 23.773], [1.944, 6.538, 23.767], [7.194, 6.539, 23.775], [1.12, 7.749, 16.826], [10.485, 4.841, 18.742], [4.61, 8.292, 22.67], [8.436, 9.899, 20.035], [3.238, 8.292, 24.139], [3.258, 10.086, 20.112], [5.694, 8.423, 18.777], [4.609, 10.142, 18.615], [7.19, 3.039, 23.772], [6.643, 1.596, 16.926], [8.297, 2.95, 20.126], [5.434, 4.764, 18.202], [0.795, 1.29, 24.199], [6.122, 7.651, 16.92], [3.238, 4.789, 24.138], [9.857, 1.29, 22.672], [0.333, 1.532, 18.714], [6.046, 8.293, 24.2], [5.72, 3.038, 22.382], [1.06, 1.553, 16.812], [9.706, 1.351, 20.506], [6.918, 6.802, 14.739], [3.135, 2.928, 20.004], [3.196, 6.541, 22.184], [3.989, 4.778, 20.38], [5.722, 6.541, 22.385], [4.605, 1.289, 22.672], [0.797, 4.792, 24.197], [8.673, 8.725, 16.494], [8.445, 10.04, 22.188], [7.193, 10.04, 23.772], [9.856, 4.79, 22.672], [8.488, 8.29, 24.145], [3.126, 6.681, 20.082], [0.797, 8.287, 24.198], [8.141, 6.819, 16.639], [5.787, 1.435, 18.699], [1.381, 3.396, 19.21], [7.138, 9.982, 18.136], [6.946, 9.964, 14.93], [7.225, 1.112, 20.093], [8.444, 6.54, 22.189], [0.472, 6.539, 22.378], [6.046, 4.79, 24.196], [1.994, 1.051, 19.74], [6.587, 2.665, 14.338], [4.609, 4.79, 22.668], [6.044, 1.289, 24.198], [3.191, 3.035, 22.184], [3.236, 1.291, 24.147], [9.6, 6.274, 15.299], [8.442, 3.043, 22.188], [10.01, 10.104, 18.54], [5.724, 10.041, 22.379], [6.528, 3.394, 19.322], [2.059, 1.59, 11.733], [4.289, 8.778, 15.471], [4.368, 3.095, 14.602], [2.034, 10.057, 15.041], [9.864, 8.138, 12.515], [4.298, 5.187, 13.264], [10.224, 4.95, 11.728], [4.56, 5.749, 10.569], [0.926, 4.906, 16.831], [7.908, 0.13, 16.468], [8.05, 3.744, 14.582], [1.3, 6.226, 19.456], [1.783, 2.128, 14.029], [4.902, 4.904, 16.276], [0.72, 0.975, 15.079], [9.426, 2.542, 14.793], [5.118, 6.93, 15.392], [0.954, 6.327, 15.636], [4.272, 2.904, 18.338], [4.562, 6.601, 18.653], [2.141, 8.571, 19.442], [8.223, 8.846, 13.743]]}, "run_times": ["melt and quench of 2 cells with the learned potential PET-MAD, 64 runs (167 atoms): 2,096 to 5,328 s each on 4 vCPUs (AMD EPYC, Intel Xeon).", "r²SCAN relaxation, 128 runs (167 atoms): 142 to 1,165 s each on 16 vCPUs (AMD EPYC, Intel Xeon).", "HSE06 single point, 4 runs (167 atoms): 651 to 1,505 s each on 16 vCPUs (AMD EPYC, Intel Xeon)."]}